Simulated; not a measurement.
{"formula": "Sc6CoSb2", "space_group": "P-62m", "property": "plasma frequency and Fermi velocity", "method": {"name": "r²SCAN", "program": "The DFT code and BoltzTraP2 26.3.1", "known_error": "In our tests on 28 metals, its plasma frequencies missed the measured ones by 13% in the median and were mostly too high, most of all in the magnets Fe and FeSn, at 1.7 and 2.6 times the measured."}, "notes": ["BoltzTraP2 interpolated the bands from 108 irreducible k-points. The sums over the Fermi surface are at 300 K, without spin–orbit coupling. The plasma frequency is Drude's, unscreened. All electrons are taken to have one mean free path λ, which isn't calculated. Correlations that make electrons heavier are left out.", "These are the figures of the magnetic order that is given, and can change much with that order.", "The remaining notes are on the crystal's structure and ground state.", "r²SCAN puts the magnetic metals Cr, Fe and Co too low in energy beside many of their compounds, so one that has been made can seem unstable, most of all where that element is among its competing phases.", "r²SCAN can give a metal moments that are too large, or that the real one lacks, and can choose the wrong order."], "values": {"plasma_frequency_eV": 2.02, "rms_fermi_velocity_1e5_m_per_s": 2.4, "resistivity_times_mean_free_path_1e-16_ohm_m2": 31.2, "lowest_plasma_frequency_eV": 1.51, "highest_plasma_frequency_eV": 2.77, "resistivity_times_mean_free_path_along_best_axis_1e-16_ohm_m2": 17.2, "resistivity_times_mean_free_path_along_worst_axis_1e-16_ohm_m2": 52.5, "spin_polarisation_of_current_percent": 47}, "structure": {"cell": {"a": 7.665, "c": 3.878}, "sites": [["Sc", "3f", 0.3935, 0, 0], ["Sc", "3g", 0.765, 0, 0.5], ["Co", "1a", 0, 0, 0], ["Sb", "2d", "1/3", "2/3", 0.5]], "relaxed_in": "r²SCAN", "starting_structure": "a calculated one, made by putting other elements into a structure from the Materials Project or the Crystallography Open Database and relaxing it with the learned potential PET-OMat"}, "ground_state": {"method": "r²SCAN", "program": "dft", "energy_above_hull_meV_per_atom": 11, "magnetic_order": "ferromagnetic"}, "notes_on_the_results": {"notes": ["The plasma frequency is 1.51 eV in the ab plane and 2.77 along c, with a root mean square of 2.02.", "The resistivity times λ is 52.5 × 10⁻¹⁶ Ω m² in the ab plane and 17.2 along c, with a harmonic mean of 31.2.", "The mean plasma frequency is 1.73 eV for the majority spin and 1.04 eV for the minority spin, which add in squares. In these sums the two spins have 0.41 and 0.18 states per eV and atom, with root-mean-square velocities of 2.48 and 2.22 × 10⁵ m/s. With one relaxation time, the current's spin polarisation is 47%, in favour of the majority spin."]}, "run_times": {"this_property": ["r²SCAN single point with band energies, 3 runs (9 atoms, 637 k-points, spin-polarised): from 23 s (bands at 49 k-points) to 50 s (bands at 320 k-points) on 16 vCPUs (AMD EPYC), summing to 1.8 min.", "BoltzTraP2, band interpolation and Boltzmann transport, 2 runs (9 atoms, 14 bands): 5 s (49 irreducible k-points) and 5 s (108 irreducible k-points) on 4 vCPUs (AMD EPYC).", "Together these used 29 vCPU-minutes."]}}